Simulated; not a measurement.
{"formula": "Eu3BiHf4O14", "space_group": "R-3m", "property": "Bader charges", "method": {"name": "r²SCAN, with Bader's analysis of the density", "program": "our DFT code", "known_error": "In our tests on over 100 crystals, our DFT code's and VASP's mean charges of an element differed by 0.01 e in the median, and by about 0.3 e at most, in perchlorates, where our DFT code's match a calculation with all the electrons."}, "notes": ["Sites are numbered by element in the order of the structure's list, and are given only where an element's atoms differ by 0.05 e or more.", "A Bader charge is not an oxidation state: in a salt it's usually smaller, and in an alloy it also counts how the atoms share the space.", "Our own script averages the atoms' charges, and gives any maximum of the density on a bond between two like atoms of a non-metal or metalloid to those atoms.", "The values leave out spin–orbit coupling.", "The remaining notes are on the crystal's structure and ground state.", "r²SCAN puts Eu's filled 4f levels too high, which narrows the gap of a compound of divalent Eu or closes it, and its volume can be 5% too small. It also binds trivalent Eu too weakly, by about 0.6 eV for each Eu atom beyond its usual error, in our test against measurement.", "Beside the open 4f shell of trivalent Ce, Eu or Yb, the gap in r²SCAN usually opens at the 4f levels, and was 4 to 8 times too narrow in our tests on five oxides.", "r²SCAN can choose the wrong magnetic order, or give one to a crystal that really has none."], "caution": "The crystal's structure or ground state is in some doubt; see the notes after the results.", "structure": {"cell": {"a": 7.504, "c": 18.299}, "sites": [["Eu", "9d", 0.5, 0, 0.5], ["Bi", "3a", 0, 0, 0], ["Hf", "3b", 0, 0, 0.5], ["Hf", "9e", 0.5, 0, 0], ["O", "6c", 0, 0, 0.1269], ["O", "18h", 0.1386, 0.8614, 0.6948], ["O", "18h", 0.1397, 0.8603, 0.445]], "relaxed_in": "r²SCAN", "starting_structure": "a guess, made by putting other elements into another crystal's structure, and relaxing or resizing it with learned potentials"}, "values": {"mean_charges_e": {"Eu": 2.11, "Bi": 2.02, "Hf": 2.72, "O": -1.37}, "charges_of_unlike_sites_e": {"O1": -1.32, "O2": -1.38, "O3": -1.38}, "mean_basin_volumes_Å3": {"Eu": 15.3, "Bi": 17.2, "Hf": 9.9, "O": 13.9}}, "ground_state": {"method": "r²SCAN", "program": "our DFT code", "energy_above_hull_meV_per_atom": 13, "magnetic_order": "ferromagnetic", "kind_of_order_is_decided_in_this_method": false}, "notes_on_the_results": {"notes": ["The remaining notes are on the crystal's structure and ground state.", "Its Eu has a moment of about 6 μB, which marks it as trivalent, or nearly so. The real trivalent ion has no moment in its ground state, since its orbital moment, which is left out here, cancels its spin. r²SCAN also puts its one empty majority-spin 4f level at or just above the Fermi level, which closes any real gap or makes it far too narrow.", "The magnetic order is undecided, since the lowest states are too close to rank with confidence.", "The gap depends on the order: in r²SCAN and on the same k-points, another state, with opposed spins and no net moment, has a gap that is 0.09 eV wider."]}, "run_times": {"this_property": ["Our DFT code, r²SCAN single point with Bader charges (22 atoms, 128 k-points, spin-polarised): 62 s on 16 vCPUs (Intel Xeon)."]}}